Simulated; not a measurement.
{"formula": "Na4MnPu3Se8", "space_group": "R-3m", "property": "electric field gradients and quadrupole couplings", "method": {"name": "r²SCAN+rVV10", "program": "dft", "known_error": "In our tests on 74 crystals, none a known magnet or with a U, 83 quadrupole couplings lay typically 10% from the measured ones, but small ones can be far off, and in four salts with nearly degenerate d orbitals Fe's Mössbauer splittings were mostly 1.6 to 3 times too large."}, "notes": ["The gradients are for atoms at rest. Vzz is the tensor's principal value of largest size. A coupling is the size of eQVzz/h, for the isotope's tabulated quadrupole moment Q (Stone, IAEA, INDC(NDS)-0833, 2021). A site's number counts its element's sites in the structure's order.", "Spin–orbit coupling is left out, which can move the gradients at and beside Pu. In our tests it moved some heavy elements' by next to nothing, and Bi's in Bi₂Se₃ by over half.", "The gradients are those of the magnetic state, whose order, uneven filling of the orbitals or slight distortion can give a site a gradient or an asymmetry that the structure's symmetry forbids. Where it makes a site's atoms differ, the largest is given. An NQR line leaves out the hyperfine field of that order, which would split it.", "The remaining notes are on the crystal's structure and ground state.", "A partly filled 5f shell has several states in r²SCAN, and a calculation can end in one that is up to 0.1 eV per atom above the lowest, with another gap and another ranking of the magnetic orders.", "Without a U, r²SCAN+rVV10 can turn an insulating sulfide or selenide with moments into a metal, as r²SCAN did GaV₄S₈ in our tests, though most such metals had no gap in HSE06 either.", "r²SCAN+rVV10 can give a metal moments that are too large, or that the real one lacks, and can choose the wrong order."], "caution": "Some of these results are doubtful; see the notes after them.", "values": {"sites": {"Na1": {"Vzz_1e21_V_per_m2": -0.11, "asymmetry": 0.0, "Vzz_axis": "along c", "isotope": "23Na", "quadrupole_coupling_size_MHz": 0.279, "highest_NQR_line_MHz": 0.139}, "Na2": {"Vzz_1e21_V_per_m2": -0.14, "asymmetry": 0.57, "Vzz_axis": "at 68° to its shortest bond (to Se)", "isotope": "23Na", "quadrupole_coupling_size_MHz": 0.346, "highest_NQR_line_MHz": 0.182}, "Mn": {"Vzz_1e21_V_per_m2": 0.29, "asymmetry": 0.0, "isotope": "55Mn", "quadrupole_coupling_size_MHz": 2.28, "highest_NQR_line_MHz": 0.685}, "Pu": {"Vzz_1e21_V_per_m2": null}, "Se1": {"Vzz_1e21_V_per_m2": -1.34, "asymmetry": 0.0}, "Se2": {"Vzz_1e21_V_per_m2": 4.97, "asymmetry": 0.04}}}, "structure": {"cell": {"a": 8.254, "c": 20.451}, "sites": [["Na", "3a", 0, 0, 0], ["Na", "9e", 0.5, 0, 0], ["Mn", "3b", 0, 0, 0.5], ["Pu", "9d", 0.5, 0, 0.5], ["Se", "6c", 0, 0, 0.2467], ["Se", "18h", 0.1615, 0.8385, 0.5758]], "relaxed_in": "r²SCAN+rVV10", "starting_structure": "a calculated one from the Alexandria database"}, "ground_state": {"method": "r²SCAN+rVV10", "program": "dft", "energy_above_hull_meV_per_atom": 5, "magnetic_order": "ferromagnetic", "kind_of_order_is_decided_in_this_method": false}, "notes_on_the_results": {"notes": ["In 10²¹ V/m², Vzz comes out as −10.6 (asymmetry 0.74) at Pu. That isn't given as a value, since the f shell may be partly filled, and this calculation can't be relied on for which of its orbitals are filled.", "At Mn, Se1 and Se2, a coarser mesh of k-points may change the gradient by up to a quarter, or by 0.04 × 10²¹ V/m² where it is small.", "The remaining notes are on the crystal's structure and ground state.", "The ground state's moments on plutonium are the spins alone, without the orbital moments that spin–orbit coupling brings. The real moments on plutonium, and their order, may be quite different, or they may vanish.", "The magnetic order is undecided, since the lowest states are too close to rank with confidence.", "The ground state's Fermi level lies less than 0.1 eV below a gap of about 0.4 eV, with 1 hole between them for every 16 atoms. r²SCAN puts the filled 5f levels of plutonium too high and the empty ones too low, which can close a gap, and then makes its magnetic order unreliable."]}, "run_times": {"this_property": ["r²SCAN+rVV10 single point with electric field gradients, 2 runs (16 atoms, spin-polarised): 2.6 min (6×6×6 k-mesh) and 4.8 min (8×8×8 k-mesh) on 16 vCPUs (Intel Xeon)."]}}